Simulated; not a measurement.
{"formula": "CrMnFeGa", "space_group": "I-4m2", "property": "magnetic ground state among collinear orders", "method": {"name": "r²SCAN", "program": "dft", "known_error": "On metals of V to Ni other than oxides and halides in our tests, it told rightly whether a magnet has a net moment or is an antiferromagnet in 82 of 96, made strong magnets' net moments 14% too large on average, and gave moments to 13 of 22 that have no magnetic order. Its competing phases and elements may have used any of our builds. Put on one zero, their energies agreed within 0.13 meV per atom in nine of ten, but about one magnetic run in fifty ended in another state."}, "notes": ["The moments are spins alone, and a site's is that within a sphere whose radius is about 0.4 of its atom's shortest bond.", "Moments that are too large can reverse the polarisation's sign, as they do in iron.", "r²SCAN puts the magnetic metals Cr, Fe and Co too low in energy beside many of their compounds, so one that has been made can seem unstable, most of all where that element is among its competing phases.", "In our tests r²SCAN made most magnetic metals' net moments too large, a few by over half. A weak moment can be several times too large, and even a large one may not be real."], "caution": "Some of these results are doubtful; see the notes after them.", "values": {"magnetic_order": "ferrimagnetic", "kind_of_order_is_decided_in_this_method": true, "net_moment_μB_per_formula_unit": 2.17, "magnetisation_T": 0.48, "site_moments_μB": {"Cr": -3.16, "Mn": 3.3, "Fe": 2.44, "Ga": -0.08}, "spin_polarisation_at_fermi_level_percent": -41, "list_of_orders": [{"order": "the ground state's order (spins opposed in all of the Cr–Mn pairs at 2.60 Å, all of the Cr–Fe pairs at 2.60 Å and none of the Fe–Mn pairs at 3.00 Å)", "energy_meV_per_magnetic_atom": 0}, {"order": "spins opposed in half of the Cr–Mn pairs at 2.60 Å, half of the Cr–Fe pairs at 2.60 Å and 1/3 of the Fe–Mn pairs at 3.00 Å (2.5 μB on Cr)", "energy_meV_per_magnetic_atom": 82}, {"order": "spins opposed in 3/4 of the Cr–Mn pairs at 2.60 Å, 1/4 of the Cr–Fe pairs at 2.60 Å and half of the Fe–Mn pairs at 3.00 Å (2.5 μB on Cr)", "energy_meV_per_magnetic_atom": 82}, {"order": "Cr opposed to Mn (spins opposed in all of the Cr–Mn pairs at 2.60 Å, none of the Cr–Fe pairs at 2.60 Å and all of the Fe–Mn pairs at 3.00 Å) (0.5 μB on Fe)", "energy_meV_per_magnetic_atom": 85}, {"order": "Cr and Mn opposed to Fe (spins opposed in none of the Cr–Mn pairs at 2.60 Å, all of the Cr–Fe pairs at 2.60 Å and all of the Fe–Mn pairs at 3.00 Å) (4.0 μB on Mn and 1.7 μB on Fe)", "energy_meV_per_magnetic_atom": 217}]}, "structure": {"cell": {"a": 3.771, "c": 7.476}, "sites": [["Cr", "2a", 0, 0, 0], ["Mn", "2c", 0, 0.5, 0.25], ["Fe", "2d", 0, 0.5, 0.75], ["Ga", "2b", 0, 0, 0.5]], "relaxed_in": "r²SCAN", "starting_structure": "a calculated one from the Open Quantum Materials Database"}, "ground_state": {"method": "r²SCAN", "program": "dft", "energy_above_hull_meV_per_atom": 87}, "notes_on_the_results": {"notes": ["By their coarse meshes of k-points, the list's energies can be several meV off.", "The polarisation is averaged over about 0.1 eV, and is negative since it favours the minority spin.", "The crystal's relaxation began in space group F-43m with 4 atoms in the primitive cell, and didn't keep that symmetry.", "Spins are opposed in all of the Cr–Fe pairs at 2.65 Å and in all of the Cr–Mn pairs at 2.65 Å.", "This is the lowest state found from 15 collinear starts. The list's distances and energies, per Cr or Mn or Fe atom, are from rougher runs with fewer k-points, on the structure to which parallel spins first relaxed. Some spins of a parallel start turned over by themselves, so there is no relaxed parallel state to compare with. The list leaves out further states, from +115 up.", "The state that parallel spins led to gains 119 meV per Cr or Mn or Fe atom by a distortion that changes the crystal's symmetry, to which an opposed order led."]}}